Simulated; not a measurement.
{"formula": "W2(PO4)3", "space_group": "R-3", "property": "refractive index and optical absorption", "method": {"name": "r²SCAN+U by independent particles, moved to HSE06's gap, without excitons, local fields, phonons or spin–orbit coupling", "program": "dft", "known_error": "We have no test on magnets, and in our tests on 54 other crystals with direct gaps over 1.2 eV, it missed the refractive index measured below the gap by 3% on average."}, "notes": ["Those differ slightly, which adds to the error of any difference between the runs, and can by itself fail a check.", "In a magnet one shift for all transitions is crude, and those within an ion's own shell, which colour many such crystals, are missing. If p, d or f levels of W form a band edge, spin–orbit coupling mixes them, which can brighten a weak or forbidden transition, though not one that parity forbids.", "Spin–orbit coupling, which is left out, may change the gap and this spectrum.", "The onsets share the error of HSE06's gap. In our one test on a magnet of a 4d or 5d metal HSE06's gap was about 2 eV wider than the measured one, and in 44 magnetic insulators of 3d metals it missed by 0.7 eV on average.", "Coordinates of k are in the reciprocal axes of the conventional cell.", "The remaining notes are on the crystal's structure and ground state.", "The gap in r²SCAN+U may be too narrow, but a U on Mo or W can also open a gap in a crystal that is really a metal.", "The magnetic orders were compared without spin–orbit coupling, which is strong on W, and can change which is lowest.", "r²SCAN+U can choose the wrong magnetic order, or give one to a crystal that really has none."], "caution": "Some of these results are doubtful; see the notes after them.", "structure": {"cell": {"a": 8.573, "c": 22.267}, "sites": [["W", "6c", 0, 0, 0.1421], ["W", "6c", 0, 0, 0.3549], ["P", "18f", 0.0019, 0.2835, 0.7504], ["O", "18f", -0.0028, 0.8131, 0.9082], ["O", "18f", 0.0085, 0.8137, 0.1901], ["O", "18f", 0.07, 0.2216, 0.4059], ["O", "18f", 0.0682, 0.212, 0.7]], "relaxed_in": "r²SCAN+U (U = 3 eV on W)", "starting_structure": "a calculated one from the Materials Project"}, "values": {"refractive_index_at_long_wavelengths": 1.9, "electronic_permittivity": 3.61, "refractive_index_at_589_nm": 1.97, "refractive_index_at_589_nm_by_polarisation": {"across c": 1.95, "along c": 2.01}, "birefringence_at_long_wavelengths": 0.047, "birefringence_at_589_nm": 0.066, "abbe_number": null, "onset_of_direct_absorption_at_1_per_μm_eV": 1.39, "onset_above_band_gap_eV": 0.0, "onset_of_direct_absorption_at_10_per_μm_eV": 1.49, "direct_absorption_at_589_nm_per_μm": 3.5, "efficiency_of_an_ideal_solar_cell_0.5_μm_thick_by_direct_absorption_percent": 22.2}, "ground_state": {"method": "r²SCAN+U", "program": "dft", "energy_above_hull_meV_per_atom": 6, "magnetic_order": "antiferromagnetic"}, "notes_on_the_results": {"notes": ["Every transition is moved down by 0.21 eV, which makes the least direct gap 1.39 eV, as in HSE06. That is also its band gap.", "The transition across r²SCAN+U's least direct gap, at a point near k = (0.73, −0.36, 0.01), is weak: its Kane energy 2|p|²/m is 0.02 eV, as a mean over polarisations. No transition at that point up to 3.0 eV higher has a mean Kane energy of 1 eV. But absorption is strong just above that gap, so the transition across the least direct gap doesn't describe the edge.", "The polarisations' onsets lie close together: their spread, from where one reaches 1 per μm to where all do, is 0.01 eV.", "Up to 8 eV, the mean ε₂, smoothed, has peaks of 1.3 at 1.5 eV, 0.66 at 2.2 eV, 2.5 at 4.2 eV and 2.8 at 4.7 eV.", "Light of 589 nm lies above the direct gap, so the index there is the real part of a complex one, which we haven't tested and which can change fast with the wavelength. The mean index doesn't rise from 656 nm to 486, where it is 1.91 and 1.84, so it has no Abbe number.", "Sunlight (AM1.5G) offers 33.2 mA/cm² above the band gap of 1.39 eV, of which a film 500 nm thick on a mirror, with no reflection at its front, absorbs 22.2. With only the radiative loss of a perfect absorber with that gap, a film's efficiency would be 22.2%.", "HSE06 can hold up moments and open a false gap in a compound of a 4d or 5d metal that is really a metal, as many ruthenates and molybdates are."]}, "run_times": {"this_property": ["HSE06 single point with band energies (34 atoms, 16 k-points, bands at 4 k-points, spin-polarised): 2.7 min on 16 vCPUs (AMD EPYC).", "PBEsol+U single point, 2 runs (34 atoms, 9 k-points, spin-polarised): 13 to 36 s each on 4 vCPUs.", "PBEsol+U search for the lowest filling of the orbitals (34 atoms, 9 k-points, spin-polarised, light settings): 1.9 min on 4 vCPUs (Intel Xeon 6975P-C).", "HSE06 single point with band energies (34 atoms, 16 k-points, bands at 4 k-points, spin-polarised): 5.2 min on 16 vCPUs (AMD EPYC).", "r²SCAN+U single point with independent-particle optics, 2 runs (34 atoms, 98 k-points, spin-polarised): 76 s (1 k-point for the optics, 69 empty bands) and 20 min (121 empty bands) on 16 vCPUs (AMD EPYC).", "Together these used 8.0 vCPU-hours."]}}